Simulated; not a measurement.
{"formula": "PuHI", "space_group": "P4/nmm", "property": "band gap", "method": {"name": "HSE06, without phonons or spin–orbit coupling", "program": "dft", "known_error": "We have no test on such magnets, and in our tests on four magnetic dioxides of actinides HSE06 missed the measured gap by 0.3 eV on average."}, "notes": ["The least direct gap is taken within one spin.", "HSE06's band edges were sought on its k-mesh, at points where the ground state's bands lie at or near their edges, and where its own levels pointed to a narrower gap. So a place that symmetry doesn't fix is usually taken from those bands, and is only rough.", "HSE06 with spin–orbit coupling isn't set up here for magnets.", "Spin–orbit coupling, which is left out, splits a partly filled f shell, and may change this gap markedly.", "Coordinates of k are in the reciprocal axes of the conventional cell.", "The remaining notes are on the crystal's structure and ground state.", "A partly filled 5f shell has several states in r²SCAN, and a calculation can end in one that is up to 0.1 eV per atom above the lowest, with another gap and another ranking of the magnetic orders. In our tests, r²SCAN's volumes for metals with moments on plutonium ran from 6% too small to 10% too large.", "The ground state's moments on plutonium are the spins alone, without the orbital moments that spin–orbit coupling brings. The real moments on plutonium, and their order, may be quite different, and in many such metals they vanish.", "DFT can miss strong correlation in the 5f bands of plutonium, so the real states at the Fermi level may be quite different.", "Without a U, r²SCAN+rVV10 can turn an insulating oxide or halide with moments into a metal.", "r²SCAN+rVV10 can give a metal moments that are too large, or that the real one lacks, and can choose the wrong order."], "caution": "The crystal's structure or ground state is in some doubt; see the notes after the results.", "values": {"band_gap_eV": 0.51, "gap_type": "indirect", "valence_top_at": "near k = (0.26, 0, 0.5)", "conduction_bottom_at": "Γ", "least_direct_gap_eV": 0.72, "least_direct_gap_at": "Γ", "band_gap_with_spin_orbit_eV": null}, "structure": {"origin_choice": 2, "cell": {"a": 4.227, "c": 7.5}, "sites": [["Pu", "2c", 0.25, 0.25, 0.1398], ["H", "2a", 0.75, 0.25, 0], ["I", "2c", 0.25, 0.25, 0.6702]], "relaxed_in": "r²SCAN+rVV10", "starting_structure": "a calculated one from the Alexandria database"}, "ground_state": {"method": "r²SCAN+rVV10", "program": "dft", "energy_above_hull_meV_per_atom": 3, "band_gap_eV": 0.0, "band_gap_with_spin_orbit_eV": 0.0, "magnetic_order": "ferromagnetic"}, "notes_on_the_results": {"notes": ["Both edges belong to the majority spin.", "The structure was relaxed as a metal's, since r²SCAN+rVV10 leaves it no gap.", "The remaining notes are on the crystal's structure and ground state.", "Spin–orbit coupling takes the ground state's density of states at the Fermi level from 0.20 to 0.88 per eV per atom. So large a change may come from a sharp peak, and is then unreliable."]}, "run_times": {"this_property": ["HSE06 single point with band energies, 2 runs (6 atoms, 128 k-points, spin-polarised): 3.4 min (bands at 3 k-points) and 3.9 min (bands at 4 k-points) on 16 vCPUs (Intel Xeon).", "PBEsol+U single point, 2 runs (6 atoms, 18 k-points, spin-polarised): 10 to 14 s each on 4 vCPUs (Intel Xeon).", "PBEsol+U search for the lowest filling of the orbitals (6 atoms, 18 k-points, spin-polarised, light settings): 34 s on 4 vCPUs (Intel Xeon).", "HSE06 single point (6 atoms, 128 k-points, spin-polarised): 73 s on 16 vCPUs (Intel Xeon).", "Together these used 2.3 vCPU-hours."]}}